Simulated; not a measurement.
{"material": "Pnma GeSe(001) on Fm-3m KCl(110)", "family": "junctions of semiconductors and insulators", "design": {"substrate": "KCl", "film": "GeSe", "fit": 1}, "method": "One abrupt interface between two stoichiometric slabs in vacuum, at 0 K, with the film strained to the substrate. Indices are on the axes of each space group's standard setting. Each crystal was relaxed beforehand in r²SCAN+rVV10 in VASP. The learned potential PET-MAD ranked its faces and endings, and with D3 chose the arrangement, and but for magnetic metals and some other magnets set the film's thinning and inner displacements and each slab's far face, which DFT holds as they are. r²SCAN+rVV10 in our DFT code (PAW, 480 eV, dipole correction) relaxed up to 6 Å on each side of the interface, and the same atoms of each slab alone, for up to three pairs of endings. The values are those of the pair with the highest work of separation less the cost of its two cuts, which is the potential's less what the bare slabs gain in DFT. Band edges are those of the unstrained bulk crystals in HSE06, plus any spin–orbit shift from r²SCAN in VASP, lined up by the atoms' potentials in each slab's middle, and followed to the interface along any field there.", "check_against_measurements": {"summary": "The valence offsets were compared with published measurements on 103 pairs, whatever face was measured, and the conduction offsets on 40, many of them derived from measured gaps. They were 0.91 and 0.93 eV off (root mean square). Half of the valence offsets were within 0.38 eV, but 19 missed by over 1 eV, and the worst by 3.9 eV. Sorted afterwards, those with a face that is said to be made neutral by a partly filled plane, or with a warning of a field, did no better than predicting no change, and those with a gap of over 6 eV were about 1.2 eV off. The work and the dipole are unchecked. About a fifth of the library was added after this comparison: most of its magnets, ordered alloys and semimetals, every crystal of over 24 atoms, and those with Pr, Nd or a noble gas.", "properties": {"valence offset": {"bar": "missed, with a mean error in a change of 0.92 eV, against a bar of 0.35 and 1.76 for predicting no change", "least_change_taken_as_resolved": "0.95 eV"}, "conduction offset": {"bar": "missed, with a mean error in a change of 0.70 eV, against a bar of 0.35 and 1.42 for predicting no change", "least_change_taken_as_resolved": "0.95 eV"}}}, "known_limit": "Our DFT code often warns that a k-mesh, which is shifted off Γ, lacks the crystal's symmetry. For 107 bulk crystals with that warning, the HSE06 gaps were within 0.1 eV of VASP's. Its effect on the slabs is untested.", "warnings": ["Nothing tests how far the two crystals would react in time, or whether this interface could be grown. Other faces, endings or oxygen contents can give very different values."], "caution": "Some of these results are doubtful; see the notes after them.", "substrate": {"formula": "KCl", "space_group": "Fm-3m", "lattice_lengths_A": [6.24, 6.24, 6.24], "face": "(110)", "cells_in_the_ending": 1, "outer_planes_before_relaxing": "KCl, KCl at 2.2 Å", "on_the_relaxed_bare_face": "each element's outermost atom lies at a depth of 0.0 Å for Cl and 0.1 Å for K", "hse06_gap_eV": 6.59, "r2scan_rvv10_gap_without_spin_orbit_coupling_eV": 5.81, "spin_orbit_coupling_included": false, "bare_ionisation_energy_eV": 7.14, "bare_electron_affinity_eV": 0.55}, "film": {"formula": "GeSe", "space_group": "Pnma", "lattice_lengths_A": [10.904, 3.785, 4.571], "face": "(001)", "cells_in_the_ending": 1, "outer_planes_before_relaxing": "Ge, Se₂ at 1.8 Å, Ge at 2.3 Å", "on_the_relaxed_bare_face": "each element's outermost atom lies at a depth of 0.0 Å for Ge and 1.3 Å for Se", "note": "The lattice lengths are the unstrained crystal's, and the bare levels the strained film's.", "hse06_gap_eV": 1.33, "r2scan_rvv10_gap_without_spin_orbit_coupling_eV": 1.04, "spin_orbit_coupling_included": true, "bare_ionisation_energy_eV": 4.86, "bare_electron_affinity_eV": 3.53}, "fit": "2 cells of GeSe(001) on 3 of KCl(110), with [010] along [1-1-2], in 82.6 Å² and 134 atoms; the film is strained by +0.9% and −0.9% in the plane and −0.3% along its normal", "values": {"valence_offset_eV": 3.09, "conduction_offset_eV": -2.17, "work_of_separation_J_per_m2": 0.18, "shortest_distance_across_A": 2.8, "interface_dipole_eV": 0.81, "alignment": "straddling (type I), with the lower conduction edge in GeSe and the higher valence edge in GeSe"}, "standard_errors": {}, "definitions": {"valence_offset_eV": "The film's valence edge less the substrate's.", "conduction_offset_eV": "The film's conduction edge less the substrate's.", "work_of_separation_J_per_m2": "The energy to part the interface into two relaxed slabs, with the film still strained.", "shortest_distance_across_A": "The shortest distance between an atom of the substrate and one of the film.", "interface_dipole_eV": "How far joining raises the film's levels against the substrate's, from where a common vacuum level puts them."}, "search": ["the learned potential PET-MAD, with D3's dispersion, relaxed 32 placings, and has a work of separation of 0.22 J/m² for this one", "KCl ends, before relaxing and in one cell of its face, in KCl, KCl at 2.2 Å", "GeSe ends, before relaxing and in one cell of its face, in Ge, Se₂ at 1.8 Å, Ge at 2.3 Å"], "other_endings": [], "bonding": "shortest distance across 2.80 Å (Ge–Cl, the film's atom first); contacts within 1.17 times their covalent radii and 0.7 Å of both atoms' shortest: Ge–K 3.6 per nm² at 3.17–3.54 Å, Se–K 1.2 per nm² at 3.41 Å", "structure": {"cell_A": [[4.413, 6.24, 0.0], [-8.825, 6.24, 0.0], [0.0, 0.0, 56.0]], "symbols": "K Cl K Cl K Cl K Cl K Cl K Cl K Cl K Cl K Cl K Cl K Cl K Cl K Cl K Cl K Cl K Cl K Cl K Cl K Cl K Cl K Cl K Cl K Cl K Cl K Cl K Cl K Cl Ge Se Se Ge Ge Se Se Ge Ge Se Se Ge Ge Se Se Ge Ge Se Se Ge Ge Se Se Ge Ge Se Se Ge Ge Se Se Ge Ge Se Se Ge Ge Se Se Ge Ge Se Se Ge Ge Se Se Ge Ge Se Se Ge Ge Se Se Ge Ge Se Se Ge Ge Se Se Ge Ge Se Se Ge Ge Se Se Ge Ge Se Se Ge Ge Se Se Ge", "substrate_atoms": 54, "positions_from_the_learned_potential_A": [[-4.42, 6.24, 6.68], [-4.4, 9.36, 6.63], [-2.2, 9.36, 8.76], [-2.21, 6.24, 8.77], [-4.41, 6.24, 11.0], [-4.41, 9.36, 11.0], [-2.21, 9.36, 13.21], [-2.21, 6.24, 13.21], [-4.41, 6.24, 15.41], [-4.41, 9.36, 15.41], [-2.21, 9.36, 17.62], [-2.21, 6.24, 17.62], [-4.4, 6.25, 19.8], [-4.41, 9.35, 19.82], [-2.22, 9.33, 22.07], [-2.15, 6.22, 22.04], [-4.39, 5.82, 23.93], [-4.47, 9.68, 24.12], [4.41, 6.24, 6.68], [0.01, 3.12, 6.63], [-6.61, 9.36, 8.76], [-6.62, 6.24, 8.77], [-0.0, 0.0, 11.0], [-0.0, 3.12, 11.0], [2.21, 3.12, 13.21], [-6.62, 6.24, 13.21], [0.0, 0.0, 15.41], [-0.0, 3.12, 15.41], [2.21, 3.12, 17.62], [-6.62, 6.24, 17.62], [4.4, 6.23, 19.82], [-0.01, 3.11, 19.79], [2.16, 3.15, 22.02], [-6.63, 6.25, 22.0], [-0.04, 0.23, 24.18], [-0.03, 3.19, 24.13], [-0.0, 6.24, 6.68], [-4.4, 3.12, 6.63], [-2.2, 3.12, 8.76], [2.2, 6.24, 8.77], [0.0, 6.24, 11.0], [-4.41, 3.12, 11.0], [-2.21, 3.12, 13.21], [2.21, 6.24, 13.21], [-0.0, 6.24, 15.41], [-4.41, 3.12, 15.41], [-2.21, 3.12, 17.62], [2.21, 6.24, 17.62], [0.01, 6.24, 19.82], [-4.43, 3.14, 19.84], [-2.21, 3.09, 22.04], [2.18, 6.25, 22.04], [0.07, 6.14, 24.32], [-0.01, 9.14, 24.25], [2.04, 7.76, 49.37], [1.76, 5.61, 48.02], [0.23, 9.04, 48.09], [-4.97, 10.38, 47.53], [-0.56, 7.25, 46.42], [-4.12, 12.11, 45.87], [-2.58, 8.68, 45.79], [2.64, 7.32, 45.23], [-1.7, 10.4, 44.1], [1.81, 5.57, 43.56], [0.32, 8.98, 43.45], [-4.98, 10.39, 42.97], [-0.57, 7.27, 41.75], [-4.09, 12.1, 41.27], [-2.6, 8.69, 41.17], [2.7, 7.28, 40.7], [-1.72, 10.39, 39.47], [1.81, 5.57, 39.0], [0.32, 8.98, 38.89], [-4.98, 10.39, 38.42], [-0.57, 7.27, 37.19], [-4.09, 12.1, 36.72], [-2.6, 8.69, 36.61], [2.7, 7.28, 36.14], [-1.72, 10.39, 34.91], [1.81, 5.57, 34.45], [0.32, 8.98, 34.33], [-4.98, 10.39, 33.86], [-0.57, 7.27, 32.64], [-4.09, 12.1, 32.16], [-2.6, 8.69, 32.08], [2.71, 7.29, 31.53], [-1.75, 10.43, 30.36], [1.83, 5.58, 29.83], [0.3, 8.94, 29.73], [-4.97, 10.41, 29.24], [-0.6, 7.26, 28.08], [-4.16, 12.17, 27.55], [-2.67, 8.76, 27.57], [-2.28, 10.89, 26.31], [-0.17, 4.64, 49.37], [-0.45, 2.49, 48.02], [-1.98, 5.92, 48.09], [-7.18, 7.26, 47.53], [-2.76, 4.13, 46.42], [-6.33, 8.99, 45.87], [-4.79, 5.56, 45.79], [0.44, 4.2, 45.23], [-3.91, 7.28, 44.1], [-0.4, 2.45, 43.56], [-1.89, 5.86, 43.45], [-7.19, 7.27, 42.97], [-2.78, 4.15, 41.75], [-6.3, 8.98, 41.27], [-4.81, 5.57, 41.17], [0.49, 4.16, 40.7], [-3.93, 7.27, 39.47], [-0.4, 2.45, 39.0], [-1.89, 5.86, 38.89], [-7.19, 7.27, 38.42], [-2.78, 4.15, 37.19], [-6.3, 8.98, 36.72], [-4.81, 5.57, 36.61], [0.49, 4.16, 36.14], [-3.93, 7.27, 34.91], [-0.4, 2.45, 34.45], [-1.89, 5.86, 34.33], [-7.19, 7.27, 33.86], [-2.78, 4.15, 32.64], [-6.3, 8.98, 32.16], [-4.81, 5.57, 32.04], [0.5, 4.17, 31.53], [-3.96, 7.33, 30.39], [-0.41, 2.48, 29.83], [-1.91, 5.87, 29.73], [-7.2, 7.32, 29.23], [-2.84, 4.15, 28.05], [-6.42, 9.13, 27.56], [-4.88, 5.61, 27.78], [-4.67, 7.87, 26.32]], "relaxed_positions_A": [[-4.42, 6.24, 6.68], [-4.4, 9.36, 6.63], [-2.2, 9.36, 8.76], [-2.21, 6.24, 8.77], [-4.41, 6.24, 11.0], [-4.41, 9.36, 11.0], [-2.21, 9.36, 13.21], [-2.21, 6.24, 13.21], [-4.41, 6.24, 15.41], [-4.41, 9.36, 15.41], [-2.21, 9.36, 17.62], [-2.21, 6.24, 17.62], [-4.41, 6.25, 19.79], [-4.41, 9.35, 19.83], [-2.22, 9.33, 22.08], [-2.14, 6.22, 22.02], [-4.37, 5.82, 23.92], [-4.46, 9.66, 24.17], [4.41, 6.24, 6.68], [0.01, 3.12, 6.63], [-6.61, 9.36, 8.76], [-6.62, 6.24, 8.77], [0.0, 0.0, 11.0], [0.0, 3.12, 11.0], [2.21, 3.12, 13.21], [-6.62, 6.24, 13.21], [0.0, 0.0, 15.41], [0.0, 3.12, 15.41], [2.21, 3.12, 17.62], [-6.62, 6.24, 17.62], [4.4, 6.23, 19.82], [-0.01, 3.11, 19.8], [2.17, 3.14, 22.03], [-6.63, 6.25, 22.01], [-0.04, 0.23, 24.19], [-0.03, 3.19, 24.13], [-0.0, 6.24, 6.68], [-4.4, 3.12, 6.63], [-2.2, 3.12, 8.76], [2.2, 6.24, 8.77], [0.0, 6.24, 11.0], [-4.41, 3.12, 11.0], [-2.21, 3.12, 13.21], [2.21, 6.24, 13.21], [0.0, 6.24, 15.41], [-4.41, 3.12, 15.41], [-2.21, 3.12, 17.62], [2.21, 6.24, 17.62], [0.01, 6.24, 19.81], [-4.43, 3.14, 19.84], [-2.21, 3.08, 22.04], [2.19, 6.25, 22.04], [0.06, 6.15, 24.31], [-0.02, 9.14, 24.27], [2.04, 7.76, 49.35], [1.76, 5.61, 48.01], [0.23, 9.04, 48.07], [-4.97, 10.38, 47.51], [-0.56, 7.25, 46.41], [-4.12, 12.12, 45.86], [-2.58, 8.69, 45.77], [2.65, 7.33, 45.22], [-1.7, 10.4, 44.08], [1.81, 5.58, 43.54], [0.32, 8.98, 43.43], [-4.98, 10.39, 42.96], [-0.57, 7.27, 41.73], [-4.09, 12.1, 41.26], [-2.6, 8.69, 41.15], [2.7, 7.28, 40.68], [-1.72, 10.4, 39.45], [1.81, 5.58, 38.98], [0.32, 8.98, 38.87], [-4.98, 10.39, 38.4], [-0.57, 7.27, 37.18], [-4.09, 12.1, 36.7], [-2.6, 8.69, 36.59], [2.7, 7.28, 36.12], [-1.72, 10.4, 34.89], [1.81, 5.58, 34.43], [0.32, 8.98, 34.32], [-4.98, 10.39, 33.84], [-0.57, 7.27, 32.62], [-4.09, 12.1, 32.14], [-2.59, 8.7, 32.06], [2.71, 7.3, 31.52], [-1.75, 10.44, 30.33], [1.82, 5.59, 29.81], [0.3, 8.93, 29.75], [-4.97, 10.41, 29.25], [-0.59, 7.25, 28.07], [-4.17, 12.17, 27.54], [-2.69, 8.77, 27.58], [-2.26, 10.9, 26.31], [-0.17, 4.64, 49.35], [-0.44, 2.49, 48.01], [-1.98, 5.92, 48.07], [-7.18, 7.26, 47.51], [-2.76, 4.13, 46.41], [-6.33, 9.0, 45.86], [-4.79, 5.57, 45.77], [0.44, 4.21, 45.22], [-3.91, 7.28, 44.08], [-0.4, 2.46, 43.54], [-1.88, 5.86, 43.43], [-7.18, 7.27, 42.96], [-2.77, 4.15, 41.73], [-6.29, 8.98, 41.26], [-4.81, 5.57, 41.15], [0.49, 4.16, 40.68], [-3.92, 7.28, 39.45], [-0.4, 2.46, 38.98], [-1.88, 5.86, 38.87], [-7.18, 7.27, 38.4], [-2.77, 4.15, 37.18], [-6.29, 8.98, 36.7], [-4.81, 5.57, 36.59], [0.49, 4.16, 36.12], [-3.92, 7.28, 34.89], [-0.4, 2.46, 34.43], [-1.88, 5.86, 34.32], [-7.18, 7.27, 33.84], [-2.77, 4.15, 32.62], [-6.29, 8.98, 32.14], [-4.81, 5.57, 32.02], [0.5, 4.18, 31.51], [-3.96, 7.33, 30.37], [-0.4, 2.47, 29.81], [-1.89, 5.86, 29.75], [-7.18, 7.31, 29.23], [-2.83, 4.15, 28.06], [-6.44, 9.15, 27.55], [-4.88, 5.62, 27.83], [-4.69, 7.87, 26.31]], "largest_force_eV_per_A": 0.045}, "notes_on_the_results": {"warnings": ["The calculated cell of GeSe differs in shape from its measured one by over 5%, so the fit and the strains may not be the real crystal's."]}, "run_times": ["structure search with the learned potential PET-MAD and D3 (134 atoms): 251 s on 16 vCPUs (AMD EPYC).", "r²SCAN+rVV10 potentials and edges of a bulk crystal in our DFT code, 2 runs (2 to 8 atoms): 7 to 8 s each on 16 vCPUs (AMD EPYC).", "HSE06 band edges of a bulk crystal in our DFT code, 2 runs (2 to 8 atoms): 7 to 10 s each on 16 vCPUs (AMD EPYC).", "r²SCAN+rVV10 relaxation of a slab in our DFT code, 3 runs (54 to 134 atoms): 50 to 156 s each on 16 vCPUs (Intel Xeon).", "r²SCAN+rVV10 single point of a slab in our DFT code, 3 runs (54 to 134 atoms): 24 to 148 s each on 16 vCPUs (AMD EPYC, Intel Xeon)."]}